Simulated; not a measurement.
{"formula": "Pr2Bi", "space_group": "I4/mmm", "property": "relaxed structure and formation energy", "method": {"name": "r²SCAN+rVV10", "program": "our DFT code", "known_error": "On compounds with a large volume per atom in our tests, it missed measured formation enthalpies by 0.06 eV per atom and volumes by 1.7% on average. Its competing phases and elements may have used one too. Put on one zero, their energies agreed within 0.13 meV per atom in nine of ten, but about one magnetic run in fifty ended in another state."}, "notes": ["A learned potential took the relaxation's first steps, and DFT finished it. No distortion of lower symmetry was looked for, except any that an order of spins or orbitals brings, so the crystal may be unstable against one.", "The hull is built from a list of measured and predicted phases of these elements, in the same method. Most of those were relaxed by a learned potential and then loosely by DFT, which in a few left the potential's cell as it was.", "The states at the Fermi level are averaged over about 0.1 eV.", "A label such as Pr1 counts that element's sites, in the structure's order.", "The formation energy is relative to double hcp Pr and rhombohedral Bi.", "Our list of phases has no other structure of this formula, so none was compared.", "Pr is calculated as trivalent, with its 4f electrons held in the core, so their moment and levels are left out. Its PAW file is pslibrary's, regenerated with an added f projector that was set by agreement with VASP.", "Holding 4f in the core leaves false steps in formation energy from one lanthanide to the next. The energy above the hull mostly cancels these steps. A frozen 4f shell overstates the lanthanides' contraction. In our r²SCAN tests against measured cells, insulators' volumes were typically 2% too large with Pr or Nd and 1 to 2% too small with Dy to Tm, against 0.5% too large with Y, La or Lu.", "Its values with spin–orbit coupling are our DFT code's without it, plus the changes that VASP finds in r²SCAN, since our DFT code can't add it with our PAW files that hold 4f electrons in the core."], "caution": "Some of these results are doubtful; see the notes after them.", "values": {"formation_energy_eV_per_atom": -0.873, "energy_above_hull_meV_per_atom": 0, "band_gap_eV": 0.0, "states_at_fermi_level_per_eV_per_atom": 0.8, "unenhanced_sommerfeld_coefficient_mJ_per_K2_per_mol_of_atoms": 1.88, "density_g_per_cm3": 8.34, "volume_Å3_per_atom": 32.57, "magnetic_order_without_4f_moments": "ferromagnetic", "kind_of_order_is_decided_in_this_method": false, "net_moment_without_4f_moments_μB_per_formula_unit": 0.79, "formation_energy_with_spin_orbit_eV_per_atom": -0.849, "band_gap_with_spin_orbit_eV": 0.0, "states_at_fermi_level_with_spin_orbit_per_eV_per_atom": 0.8, "dimensions_of_bonding": 3, "is_polar": false, "nearest_neighbours_Å": {"Pr–Pr": 3.28, "Pr–Bi": 3.31}, "neighbours": {"Pr1": "8 Pr (4 at 3.28 and 4 at 4.01 Å) and 4 Bi at 3.42 Å [distorted cuboctahedron]", "Pr2": "5 Bi (1 at 3.31 and 4 at 3.36 Å) and 8 Pr (4 at 4.01 and 4 at 4.15 Å)", "Bi": "9 Pr (1 at 3.31, 4 at 3.36 and 4 at 3.42 Å)"}, "lowest_mixture_of_other_formulas": [{"formula": "Pr5Bi3", "space_group": "P6_3/mcm", "share_of_atoms": 0.889, "formation_energy_eV_per_atom": -0.975, "structure_is_from": "the Materials Project"}, {"formula": "Pr", "share_of_atoms": 0.111}], "energy_above_that_mixture_meV_per_atom": -6}, "structure": {"cell": {"a": 4.632, "c": 18.217}, "sites": [["Pr", "4c", 0, 0.5, 0], ["Pr", "4e", 0, 0, 0.18], ["Bi", "4e", 0, 0, 0.3619]], "relaxed_in": "r²SCAN+rVV10", "before_relaxation": {"source": "a calculated one from the Materials Project", "space_group": "I4/mmm", "cell": {"a": 4.666, "c": 18.334}, "sites": [["Pr", "4c", 0, 0.5, 0], ["Pr", "4e", 0, 0, 0.18], ["Bi", "4e", 0, 0, 0.362]]}}, "notes_on_the_results": {"notes": ["The values with spin–orbit coupling rest on a further run, with no atom moved and the spins started along c. All the others leave it out. In our tests on four compounds of Pb, formation energies lay 0.12 eV per atom below measured enthalpies on average without the coupling, and 0.03 below with it. The coupling's change in the states at the Fermi level is from a coarse mesh of k-points, which in our tests left it up to 0.06 per eV per atom off.", "Its only moments lie outside the 4f shells of Pr. The real crystal's order would be set by the 4f moments, which are left out.", "The relaxed crystal is itself among the listed phases, one from the Materials Project, and the Materials Project or the COD lists a sample in its space group.", "The magnetic order is undecided, since the lowest states are too close to rank with confidence. DFT often gives a metal weak moments, outside its 4f shells, that the real one lacks, so this one's may not be real."]}, "run_times": {"relaxation_and_ground_state": ["Our DFT code, r²SCAN+rVV10 single point, 6 runs (6 atoms): from 9 s (243 k-points, light settings) to 33 s (288 k-points, spin-polarised, light settings) on 4 vCPUs (AMD EPYC), summing to 2.1 min.", "Our DFT code, r²SCAN+rVV10 single point, 8 runs (spin-polarised): from 11 s to 42 s (both of those: 12 atoms, 144 k-points, light settings) on 16 vCPUs (AMD EPYC), summing to 2.8 min.", "Our DFT code, r²SCAN+rVV10 relaxation, 4 runs (spin-polarised): from 17 s (6 atoms, 243 k-points, 5 steps) to 59 s (24 atoms, 128 k-points, 4 steps) on 16 vCPUs (AMD EPYC), summing to 2.9 min.", "Our DFT code, r²SCAN+rVV10 single point with band energies (6 atoms, 512 k-points, bands at 127 k-points, spin-polarised): 18 s on 16 vCPUs (AMD EPYC)."]}}